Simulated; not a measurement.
{"formula": "Zr2OsPdSb2", "space_group": "I-42d", "property": "Mössbauer parameters", "of": {"nucleus": "189Os"}, "method": {"name": "r²SCAN", "program": "dft", "known_error": "These runs use's own PAW data, which differ from the ground state's."}, "notes": ["The parameters are for atoms at rest. Velocities are for the γ ray of 36.2 keV. The coupling is eQVzz, for the ground level's tabulated quadrupole moment Q of +860 mb (Stone, IAEA, INDC(NDS)-0833, 2021).", "The isomer shift is against a source of ¹⁸⁹Ir, from the density at the nucleus by a straight line that is fitted to the measured shifts of 5 sites. So few sites, none of them in an alloy, make the known error itself unsure, and three of them are complex ions, which we calculated in salts of our own choice. We haven't compared this nucleus's calculated couplings with measured ones.", "Spin–orbit coupling is left out, which can move the gradients at and beside Os and Sb. In our tests it moved some heavy elements' by next to nothing, and Bi's in Bi₂Se₃ by over half."], "caution": "The crystal's structure or ground state is in some doubt; see the notes after the results.", "values": {"sites": {"Os": {"isomer_shift_mm_per_s": 0.06, "quadrupole_coupling_mm_per_s": 0.88, "Vzz_1e21_V_per_m2": 1.24, "asymmetry": 0, "Vzz_axis": "along c"}}}, "structure": {"cell": {"a": 6.352, "c": 12.684}, "sites": [["Zr", "8d", 0.2471, 0.25, 0.125], ["Os", "4a", 0, 0, 0], ["Pd", "4b", 0, 0, 0.5], ["Sb", "8d", 0.7566, 0.25, 0.125]], "relaxed_in": "r²SCAN", "starting_structure": "a calculated one from the Open Quantum Materials Database"}, "ground_state": {"method": "r²SCAN", "program": "dft", "energy_above_hull_meV_per_atom": 0, "magnetic_order": "none"}, "notes_on_the_results": {"notes": ["By Löwdin's projections in the DFT code, Os's d orbitals hold 7.30 electrons, and dxy + dx²−y² − (dxz + dyz)/2 − dz² is +0.02, with z along the axis of Vzz. These counts move charge from anions to cations, so they compare only between sites with like neighbours, and to about 0.03 electron. A positive imbalance makes Vzz more positive, but uneven p orbitals, which aren't counted, often outweigh it.", "The remaining notes are on the crystal's structure and ground state.", "Without spin–orbit coupling, a narrow gap in r²SCAN of a compound of Sb, Te, Hg or Tl can be too wide as well as too narrow."]}, "run_times": {"this_property": ["r²SCAN single point with electric field gradients (12 atoms, 147 k-points): 20 s on 4 vCPUs (Intel Xeon).", "r²SCAN single point (12 atoms, 147 k-points): 27 s on 4 vCPUs (Intel Xeon).", "Together these used 3.1 vCPU-minutes."]}}